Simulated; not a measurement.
{"step": "cyclo[CH2CH2CH2CH2CH]* → cyclo[CH2CH2CH2CHCH]* + H*", "face": "CoAl(110)", "about": "Part of a network of reactions for the thermal atomic layer deposition of CoAl on itself. The slab was cut from the crystal at rev-vdW-DF2's lattice (a = 2.839 Å), and is 6.2 Å thick, with its lowest 50% of atoms held and Al and Co outermost. It's the face that NiAl and RhAl have lowest in rev-vdW-DF2, and its surface energy is 5% above that of CoAl's own lowest, (210), at the middle of the film's range of chemical potentials. In rev-vdW-DF2's tests of this slab with Cl, CO and an adatom, a finer k-mesh than the energies' moved an energy of adsorption by up to 0.02 eV (0.8%), a wider cell (where the site was the same) by 0.006 eV (0.3%), and more held layers by 0.04 eV (1.9%), where the percentages are of those energies' mean size. The clean slab has no moment in rev-vdW-DF2, but r²SCAN+rVV10 has a magnetic state that is 41 meV an atom lower, which isn't used.", "method": "Plane-wave PAW DFT in our DFT code. rev-vdW-DF2 made the structures and vibrations, from starts that learned potentials proposed, and r²SCAN+rVV10, optB88-vdW and RPBE are single points on those structures. optB88-vdW is close kin to rev-vdW-DF2, so their agreement shows little, and RPBE has no dispersion, so it binds large fragments too weakly. A star marks what is adsorbed. Each fragment is alone in its cell on a clean face, where a film that grows is crowded and rough. Energies are electronic, with no zero-point energy unless they say so. The slab is Al32Co32, with its lowest 32 atoms held, in a cell of 0.91 nm² by 25 Å, with a dipole correction. Its k-mesh is 2×2 shifted for structures and 3×3 shifted for energies, which are extrapolated from a Gaussian smearing of 0.2 eV. Each energy had a search for lower electronic states. rev-vdW-DF2's also tested for a magnet, and the other methods have spin only where it found one. Wavenumbers are with the slab held still, so by the reduced mass the stretch of a bond to one of its atoms is too low, by up to about half where that atom is much the lighter. Reactants and products are each at their lowest found, and apart, from runs that aren't among those timed here. Atoms count as bonded within 1.22 times the sum of their covalent radii plus 0.1 Å, and hollows of different stacking aren't told apart.", "search": "The learned potential PET-MAD began 18 scans and 40 guesses with the bonds half made, and refined the lowest, which it also tried at 24 other places. Another learned potential climbed from 32 copies of the lowest tops. DFT tried 2 of the lowest paths, and a lower one may exist. Moves between sites and conformers are taken to be faster than the step. One calculator jumped between all these structures, which is the likely cause of any warning on its trajectory's energy.", "known_errors": ["Against 15 barriers of small molecules on Ru, Rh, Ir and NiAl, derived from measurements (three are those of functionals that match molecular beams, one of them RPBE), the mean absolute error was 0.41 eV (46% of the mean size) in rev-vdW-DF2, 0.50 (55%) in r²SCAN+rVV10, 0.35 (39%) in optB88-vdW and 0.16 (18%) in RPBE. On average rev-vdW-DF2 put the 7 from the gas 0.56 eV (77%) too low, the 5 splittings on the surface 0.29 eV (31%) too low and the 3 recombinations 0.28 eV (22%) too high. In rev-vdW-DF2, 29 differences between them of over 0.2 eV (0.87 on average) were 58% off, and 86% had the right sign. So rev-vdW-DF2 missed our pass mark (0.2 eV and 25%, with differences under 50% off and 85% right in sign). RPBE met it. Trends between faces are barely tested. No measured case had a halogen, a precursor or a large ligand, or was on Mo or a silicide.", "A random 162 steps were searched again on PET-MAD alone, about three times as hard and from another seed. In rev-vdW-DF2 its top was over 0.1 eV lower (about 14% of a typical barrier) in 24, and that much higher in 11. Only 10 of the lower ones were converged saddles that lead to the products, and those were at most 0.5 eV lower.", "As a test of the program alone, VASP made r²SCAN+rVV10 single points on the same structures for 1099 steps of smaller fragments without spin. Its barriers differed from our DFT code's by a mean 0.004 eV (0.6% of their mean size), and by at most 0.03."], "outcome": "The top is a saddle that was converged on DFT's forces, with a negative curvature along its mode. DFT relaxations from its two sides gave the structures before and after it. Those could stop at 0.05 eV/Å, so either may be a shelf and no true minimum.", "top_above_the_reactants_eV": {"rev-vdW-DF2": 0.03, "r²SCAN+rVV10": 0.04, "optB88-vdW": 0.06, "RPBE": 0.07, "range": "0.04 eV, of values near zero (0.03 eV without RPBE)"}, "reaction_energy_eV": {"rev-vdW-DF2": -0.86, "r²SCAN+rVV10": -0.93, "optB88-vdW": -0.84, "RPBE": -0.79, "range": "0.14 eV, 16% of their mean size (0.09 eV without RPBE)", "signs": "agree"}, "rates": {"about": "By transition-state theory, at kT/h over the highest in free energy of the top and the two sides, with no tunnelling, diffusion or count of equivalent paths. Where two fragments meet, a constant is per site, and is to be multiplied by both coverages. The adsorbate's atoms vibrate harmonically on a rigid slab, with imaginary modes and those under 50 cm⁻¹ raised to that, which understates the entropy of what is loosely bound.", "°C": [200, 300, 400], "forward": {"rev-vdW-DF2_zero_point_change_to_the_top_eV": -0.08, "rev-vdW-DF2_prefactor_over_the_top_at_300_°C_per_s": "7.0e+12", "log10_rate_constant_per_s": {"rev-vdW-DF2": [13.0, 13.1, 13.1], "r²SCAN+rVV10": [13.0, 13.1, 13.1], "optB88-vdW": [13.0, 13.0, 13.1], "RPBE": [12.9, 13.0, 13.0], "range": [0.1, 0.1, 0.1], "range_without_RPBE": [0.0, 0.1, 0.0]}}, "backward": {"rev-vdW-DF2_zero_point_change_to_the_top_eV": 0.02, "rev-vdW-DF2_prefactor_over_the_top_at_300_°C_per_s": "5.3e+12", "log10_rate_constant_per_s": {"rev-vdW-DF2": [2.6, 4.5, 5.8], "r²SCAN+rVV10": [2.0, 3.9, 5.3], "optB88-vdW": [2.9, 4.7, 5.9], "RPBE": [3.3, 5.0, 6.1], "range": [1.3, 1.1, 0.8], "range_without_RPBE": [0.9, 0.8, 0.6]}}}, "in_rev-vdW-DF2": {"apart": {"cyclo[CH2CH2CH2CH2CH]*": "C to 1 Al and 2 Co; H to 1 Co (×2); C to 1 Co", "cyclo[CH2CH2CH2CHCH]*": "C to 1 Al and 2 Co; H to 1 Co; C to 1 Co", "H*": "H to 2 Co"}, "along_the_path": {"before": {"eV_against_the_top_on_the_structures_mesh": -0.03, "parting_C12–H13_Å": 1.23, "bonded": "C to 1 Al and 2 Co; H to 1 Co (×2); C to 1 Co"}, "top": {"eV_against_the_top_on_the_structures_mesh": 0.0, "parting_C12–H13_Å": 1.44, "bonded": "C to 1 Al and 2 Co; H to 1 Co (×2); C to 1 Co"}, "after": {"eV_against_the_top_on_the_structures_mesh": -0.64, "parting_C12–H13_Å": 2.53, "bonded": "C to 1 Al and 2 Co; H to 1 Co; C to 1 Co; H to 1 Al and 2 Co"}}, "at_the_top": {"bonds_to_the_slab_Å": {"C1–Co(s)": [2.14, 2.17], "C1–Al(s)": [2.39], "H2–Co(s)": [1.75], "C12–Co(s)": [2.09], "H13–Co(s)": [1.56]}, "own_bonds_Å": {"C1–H2": 1.17, "C1–C3": 1.56, "C3–C6": 1.53, "C6–C9": 1.53, "C1–C12": 1.49, "C9–C12": 1.54}, "bader_charge_e": -0.56, "bader_charges_e": {"C1": -0.42, "C3": -0.0, "C6": 0.03, "C9": 0.04, "C12": -0.11}, "work_function_eV": {"clean": 5.0, "with_it": 3.95}, "d_band_centre_of_the_bonded_atoms_when_clean_eV": -0.72, "largest_move_of_a_slab_atom_Å": 0.28, "wavenumbers_cm-1": "676i 76 87 137 189 235 254 340 472 564 643 729 816 842 868 889 903 968 1015 1025 1086 1105 1118 1153 1209 1235 1264 1284 1300 1317 1424 1429 1440 1757 2234 2870 2907 2922 2931 2950 2983 2998", "structure_Å": "C1 0.00 0.00 1.63; H2 -1.08 -0.44 1.65; C3 0.91 -0.78 2.63; H4 1.46 -1.63 2.20; H5 0.24 -1.21 3.40; C6 1.84 0.28 3.23; H7 2.23 -0.01 4.21; H8 2.70 0.43 2.56; C9 0.97 1.54 3.29; H10 1.55 2.48 3.28; H11 0.36 1.54 4.21; C12 0.01 1.41 2.10; H13 0.61 2.40 1.25; H14 -0.97 1.88 2.27; Al(s) 1.38 -0.92 -0.09; Co(s) -1.11 -0.77 -0.06; Co(s) 0.50 1.38 0.07"}}, "run_times": ["a search for a fragment's poses with the learned potential PET-MAD (78 atoms): 763 s on 16 vCPUs (AMD EPYC).", "a search for a step's saddles with the learned potential PET-MAD (78 atoms): 636 s on 16 vCPUs (AMD EPYC).", "rev-vdW-DF2 search for a saddle and its ends in our DFT code, with the learned potential PET-MAD choosing the steps (78 atoms): 475 s on 16 vCPUs (AMD EPYC).", "rev-vdW-DF2 relaxation of a slab in our DFT code (64 atoms): 17 s on 16 vCPUs (AMD EPYC).", "rev-vdW-DF2 single point on a slab in our DFT code, with a search for lower electronic states, 3 runs (64 to 78 atoms): 11 to 935 s each on 16 vCPUs (AMD EPYC).", "r²SCAN+rVV10 single point on a slab in our DFT code, with a search for lower electronic states, 2 runs (64 to 78 atoms): 66 to 145 s each on 16 vCPUs (AMD EPYC).", "optB88-vdW single point on a slab in our DFT code, with a search for lower electronic states, 2 runs (64 to 78 atoms): 23 to 49 s each on 16 vCPUs (AMD EPYC).", "RPBE single point on a slab in our DFT code, with a search for lower electronic states, 2 runs (64 to 78 atoms): 18 to 48 s each on 16 vCPUs (AMD EPYC).", "searches for saddles and their ends with a learned potential, and not DFT (78 atoms): 22 s on one shared H100.", "rev-vdW-DF2 force constants of an adsorbate by finite differences in our DFT code, 3 runs (78 atoms): 284 to 442 s each on 16 vCPUs (AMD EPYC)."]}